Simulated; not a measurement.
{"material": "amorphous SiO₂/largely crystalline HfO₂ with an oxide layer of 50% Ga and 50% Sn, at 3.6×10¹⁴ cations/cm²", "family": "thinner and thicker dipole layers between amorphous silica and largely crystalline hafnia", "design": {"dopant": "Sn", "codopant": "Ga", "share": 50, "cations": 4}, "added_cations_1e14_per_cm2": {"Ga": 1.81, "Sn": 1.81}, "method": "Learned potentials made this structure. NEP89 quenched the two films, and PET-MAD relaxed them, and then, with every mass set to 25 u, melted the middle of the stack at 5000 K, held it at 3200 K for 4.5 ps, cooled it to 1400 K in 9 ps and then to 100 K, and relaxed it. r²SCAN at 500 eV (PAW, Γ point, dipole correction) then relaxed it for up to 12 steps, towards 0.12 eV/Å. Atoms tagged 0 stayed where the potentials put them, and those tagged 2 moved as one body. The undoped stacks' and crystalline oxides' values were calculated beforehand in the DFT code, with the same PAW files. A threshold shift is the vacuum step of a blank, which is the same stack with a layer of HfO₂, less this stack's. The blank's layer has as many cations as this one. What HSE06 adds to the blank is taken from a blank with eight. No cell was tested for whether bonds still join the silica to the hafnia.", "check_against_measurements": "At this dose the method failed its check. With La, Al and Y, mean shifts from the blank were 0.165 V off, where predicting no shift gives 0.166, though the three came out in the measured order. From the stack with no layer, which wasn't the check's zero, they were 0.05 V off. The measured values were interpolated or scaled from other doses, and the other elements and quantities are unchecked at this one. No measured shift was compared for Ga. No measured shift was compared for Sn.", "limits": "There is no silicon channel, gate metal or fixed charge, and the layer was put at the interface by hand. The potentials have no explicit long-range electrostatics. PET-MAD's energies favour large dipoles more than r²SCAN's do, so it probably exaggerates differences between layers. The slab's free faces can set its gap. The melt's height is fixed by an assumed volume for each oxide, which the added thickness mostly repeats.", "note": "This is one small glass. Its step scatters from glass to glass by 0.6 to 1.2 V, depending on the layer, so only the mean of many is a prediction. A state's shares are as the DFT code divides it among the atoms, and another division would give other shares.", "zero_of_the_shifts": "The blank only adds HfO₂ to HfO₂, which should shift nothing, yet its vacuum step lies 0.21 ± 0.05 V from that of the stack with no layer, for an unknown cause. So the zero of these shifts is unsure by about that much, and those from the blank were mostly more negative than the measured ones.", "threshold_shift_of_all_cells_V": {"mean": 0.028, "standard_error": 0.079, "cells": 119, "mean_from_the_stack_with_no_layer": 0.277}, "r2SCAN": {"vacuum_step_hafnia_less_silica_eV": -0.716, "slab_gap_eV": 3.22, "highest_filled_state_shares": {"Si": 0.0, "O": 0.95, "Hf": 0.04, "Sn": 0.0, "Ga": 0.0}, "lowest_empty_state_shares": {"Si": 0.01, "O": 0.52, "Hf": 0.04, "Sn": 0.15, "Ga": 0.28}, "threshold_shift_V": -0.728, "largest_force_left_eV_per_angstrom": 0.107, "dopants": {"Ga": {"effective_coordination_number": 3.11, "oxygen_bond_angstrom": 1.822, "share_of_its_oxygens_on_Si": 0.0, "share_of_its_oxygens_on_Hf": 0.6}, "Sn": {"effective_coordination_number": 4.33, "oxygen_bond_angstrom": 2.006, "share_of_its_oxygens_on_Si": 0.11, "share_of_its_oxygens_on_Hf": 0.67}}, "Si_O_Si_bridges": 47, "oxygens_on_one_Si": 2, "O_O_bonds": 0}, "structure_from_the_learned_potentials": {"cell_angstrom": [10.5, 10.5, 28.0], "elements": "Si O O O O O O Si O Si O O Si O Si Si O O O O O O O Si O Si Si Si O Si O O Si O Si O O O Si Si O O O O O O Si Si O O O O O O Si Si O O O O O Si Si O O O O Si O Si O Si Hf O O Hf O O Hf Hf Hf O O Hf O O Hf O O O O O O Hf Hf O O Hf O O O O O O O O Hf O O Hf O O Hf Hf O O Hf O O O O O O Hf O Hf O O O Hf O O O Hf Hf Hf Hf O O O O O Hf Hf Sn O O O O Sn O O O Ga Ga", "tags": "11101010101011101001100101010110001111101001011000011100110100110100000121111222111222112121221211121112111222122122121122212111121221212121222211111111111", "positions_angstrom": [[7.333, 4.262, 12.048], [2.546, 10.322, 11.309], [2.548, 4.972, 10.938], [4.388, 4.452, 6.168], [2.316, 7.631, 11.658], [7.135, 4.186, 6.101], [0.701, 9.61, 13.932], [8.097, 5.47, 6.477], [6.82, 2.732, 12.272], [2.338, 1.19, 5.913], [6.422, 1.433, 9.913], [5.652, 2.505, 7.546], [5.651, 7.495, 9.703], [7.033, 6.664, 9.896], [10.063, 5.298, 12.518], [0.326, 8.301, 8.538], [8.198, 8.432, 11.808], [5.387, 7.601, 8.146], [7.51, 8.94, 7.079], [6.884, 0.077, 12.188], [2.529, 7.264, 15.293], [2.685, 3.723, 7.881], [7.8, 0.941, 7.67], [1.627, 3.652, 11.09], [9.202, 10.196, 5.524], [6.258, 1.41, 11.532], [0.176, 9.542, 5.855], [3.275, 6.353, 11.441], [9.549, 5.746, 5.776], [3.276, 1.238, 11.152], [9.949, 6.532, 11.49], [5.148, 8.707, 5.884], [6.307, 1.23, 8.317], [0.181, 9.492, 7.47], [1.711, 8.969, 11.002], [6.29, 5.371, 12.569], [9.508, 8.136, 9.459], [5.954, 8.946, 10.363], [7.334, 5.238, 9.196], [5.132, 10.328, 6.14], [8.643, 4.647, 12.887], [1.743, 5.409, 5.94], [5.978, 4.854, 8.382], [3.945, 6.127, 12.875], [0.517, 6.892, 7.747], [3.42, 1.706, 9.61], [5.454, 6.557, 13.303], [0.481, 6.482, 6.173], [0.49, 7.967, 5.388], [2.345, 2.781, 5.455], [3.814, 0.568, 5.595], [4.389, 6.731, 10.339], [1.647, 8.679, 9.402], [2.469, 2.468, 11.982], [2.765, 4.144, 6.31], [6.256, 7.944, 6.815], [7.659, 4.276, 10.443], [5.527, 6.743, 14.881], [8.501, 5.274, 8.052], [4.679, 1.278, 11.899], [6.557, 0.323, 5.478], [7.849, 10.387, 6.408], [6.712, 9.015, 11.81], [0.187, 9.113, 11.492], [1.267, 0.123, 5.283], [1.195, 2.854, 9.735], [5.297, 0.058, 7.766], [2.272, 2.344, 8.626], [1.971, 1.234, 7.496], [5.749, 4.013, 6.992], [7.004, 6.656, 6.197], [9.547, 8.044, 11.081], [10.011, 2.153, 22.282], [9.291, 4.008, 15.572], [7.06, 3.894, 19.022], [0.671, 5.811, 18.601], [0.745, 2.403, 14.155], [3.613, 3.902, 22.708], [2.17, 7.4, 21.187], [4.761, 5.65, 22.274], [3.096, 3.806, 17.29], [9.997, 0.146, 18.599], [4.844, 7.47, 18.274], [10.009, 5.652, 22.29], [6.011, 5.651, 20.69], [6.053, 0.4, 22.656], [0.628, 1.947, 18.636], [1.717, 3.899, 19.024], [8.861, 7.403, 22.717], [4.669, 0.352, 18.636], [8.864, 0.409, 22.716], [2.059, 0.368, 18.993], [8.862, 3.901, 22.712], [4.759, 9.148, 22.28], [0.856, 9.122, 18.621], [0.76, 9.146, 20.705], [7.505, 9.174, 17.181], [8.179, 3.915, 17.154], [7.008, 5.675, 17.016], [0.804, 3.904, 22.655], [7.202, 7.37, 19.09], [4.207, 5.46, 17.02], [9.382, 2.52, 18.01], [3.288, 9.149, 20.893], [9.338, 5.357, 18.049], [1.577, 9.45, 16.765], [4.216, 7.337, 16.223], [8.54, 2.154, 20.893], [0.804, 0.402, 22.655], [7.426, 7.402, 21.183], [1.723, 2.124, 17.018], [3.612, 7.4, 22.707], [10.011, 9.152, 22.292], [5.672, 5.584, 18.575], [8.539, 9.154, 20.906], [3.285, 5.651, 20.891], [8.434, 0.604, 17.35], [0.767, 2.151, 20.699], [4.517, 3.83, 18.845], [7.159, 0.48, 19.075], [0.759, 5.655, 20.703], [3.291, 2.149, 20.898], [6.053, 3.907, 22.655], [5.711, 2.138, 18.553], [3.613, 0.398, 22.711], [5.892, 9.202, 18.488], [4.294, 2.175, 16.928], [2.725, 0.733, 14.956], [10.001, 7.672, 18.51], [7.427, 0.404, 21.188], [1.96, 7.377, 19.042], [8.538, 5.654, 20.902], [6.052, 7.397, 22.651], [8.396, 7.221, 17.367], [7.424, 3.904, 21.183], [3.256, 0.403, 17.023], [4.759, 2.151, 22.287], [9.608, 0.567, 15.83], [6.013, 2.157, 20.704], [2.753, 3.893, 15.049], [0.803, 7.403, 22.665], [6.014, 9.147, 20.698], [2.175, 3.9, 21.182], [2.176, 0.4, 21.184], [0.843, 8.189, 15.216], [5.837, 8.045, 12.743], [4.541, 9.349, 16.618], [7.045, 2.13, 16.967], [0.452, 5.711, 13.801], [0.669, 4.246, 15.162], [0.275, 4.035, 11.794], [9.652, 7.477, 15.826], [1.374, 5.129, 16.837], [0.606, 0.668, 14.856], [2.624, 2.336, 14.144]]}, "structure_after_r2SCAN": {"cell_angstrom": [10.5, 10.5, 28.0], "elements": "Si O O O O O O Si O Si O O Si O Si Si O O O O O O O Si O Si Si Si O Si O O Si O Si O O O Si Si O O O O O O Si Si O O O O O O Si Si O O O O O Si Si O O O O Si O Si O Si Hf O O Hf O O Hf Hf Hf O O Hf O O Hf O O O O O O Hf Hf O O Hf O O O O O O O O Hf O O Hf O O Hf Hf O O Hf O O O O O O Hf O Hf O O O Hf O O O Hf Hf Hf Hf O O O O O Hf Hf Sn O O O O Sn O O O Ga Ga", "tags": "11101010101011101001100101010110001111101001011000011100110100110100000121111222111222112121221211121112111222122122121122212111121221212121222211111111111", "positions_angstrom": [[7.294, 4.149, 12.035], [2.656, 10.252, 11.317], [2.489, 4.882, 10.955], [4.388, 4.452, 6.168], [2.314, 7.558, 11.532], [7.135, 4.186, 6.101], [0.248, 8.724, 14.114], [8.097, 5.47, 6.477], [6.906, 2.592, 12.24], [2.338, 1.19, 5.913], [6.411, 1.332, 9.923], [5.652, 2.505, 7.546], [5.618, 7.401, 9.71], [7.037, 6.632, 9.897], [10.012, 5.19, 12.667], [0.326, 8.301, 8.538], [8.219, 8.473, 11.788], [5.387, 7.601, 8.146], [7.51, 8.94, 7.079], [6.716, -0.043, 12.263], [2.343, 6.556, 15.484], [2.685, 3.723, 7.881], [7.8, 0.941, 7.67], [1.543, 3.567, 11.089], [9.202, 10.196, 5.524], [6.212, 1.313, 11.547], [0.176, 9.542, 5.855], [3.25, 6.255, 11.393], [9.549, 5.746, 5.776], [3.229, 1.249, 11.161], [10.007, 6.577, 11.842], [5.148, 8.707, 5.884], [6.307, 1.23, 8.317], [0.181, 9.492, 7.47], [1.766, 8.952, 10.961], [6.157, 5.17, 12.528], [9.619, 8.017, 9.582], [5.837, 8.793, 10.506], [7.341, 5.21, 9.202], [5.132, 10.328, 6.14], [8.55, 4.591, 12.931], [1.743, 5.409, 5.94], [5.978, 4.854, 8.382], [3.883, 6.12, 12.857], [0.517, 6.892, 7.747], [3.399, 1.696, 9.607], [5.406, 6.362, 13.357], [0.481, 6.482, 6.173], [0.49, 7.967, 5.388], [2.345, 2.781, 5.455], [3.814, 0.568, 5.595], [4.384, 6.549, 10.283], [1.66, 8.742, 9.356], [2.284, 2.351, 11.924], [2.765, 4.144, 6.31], [6.256, 7.944, 6.815], [7.661, 4.231, 10.437], [5.403, 6.312, 14.953], [8.501, 5.274, 8.052], [4.636, 1.374, 11.894], [6.557, 0.323, 5.478], [7.849, 10.387, 6.408], [6.677, 8.879, 11.906], [0.27, 9.159, 11.533], [1.267, 0.123, 5.283], [1.133, 2.862, 9.67], [5.297, 0.058, 7.766], [2.272, 2.344, 8.626], [1.971, 1.234, 7.496], [5.749, 4.013, 6.992], [7.004, 6.656, 6.197], [9.632, 8.04, 11.223], [9.644, 1.36, 22.482], [8.978, 3.311, 15.695], [6.723, 3.109, 19.187], [0.303, 5.03, 18.815], [0.477, 1.645, 14.326], [3.247, 3.108, 22.909], [1.804, 6.607, 21.387], [4.395, 4.856, 22.475], [2.764, 3.069, 17.517], [9.65, -0.635, 18.731], [4.504, 6.678, 18.459], [9.643, 4.859, 22.491], [5.644, 4.858, 20.89], [5.686, -0.394, 22.856], [0.284, 1.167, 18.819], [1.362, 3.12, 19.215], [8.495, 6.61, 22.918], [4.311, -0.42, 18.871], [8.498, -0.384, 22.917], [1.694, -0.434, 19.182], [8.496, 3.107, 22.912], [4.393, 8.354, 22.481], [0.473, 8.31, 18.822], [0.394, 8.352, 20.906], [7.169, 8.386, 17.392], [7.853, 3.143, 17.308], [6.677, 4.907, 17.176], [0.438, 3.11, 22.855], [6.841, 6.566, 19.286], [3.951, 4.666, 17.14], [9.054, 1.744, 18.154], [2.922, 8.356, 21.093], [8.982, 4.558, 18.246], [1.231, 8.624, 16.978], [4.027, 6.568, 16.371], [8.174, 1.36, 21.093], [0.438, -0.391, 22.855], [7.06, 6.609, 21.384], [1.392, 1.36, 17.206], [3.246, 6.607, 22.908], [9.645, 8.358, 22.492], [5.356, 4.807, 18.764], [8.173, 8.361, 21.106], [2.918, 4.857, 21.092], [8.086, -0.174, 17.514], [0.401, 1.358, 20.9], [4.166, 3.069, 19.052], [6.807, -0.294, 19.255], [0.392, 4.862, 20.904], [2.925, 1.356, 21.099], [5.687, 3.114, 22.856], [5.369, 1.364, 18.746], [3.247, -0.395, 22.912], [5.545, 8.423, 18.693], [3.923, 1.39, 17.132], [2.343, -0.163, 15.184], [9.614, 6.866, 18.804], [7.061, -0.39, 21.389], [1.596, 6.584, 19.237], [8.172, 4.86, 21.102], [5.686, 6.604, 22.851], [8.06, 6.442, 17.581], [7.058, 3.11, 21.384], [2.897, -0.418, 17.295], [4.393, 1.357, 22.488], [9.207, -0.163, 15.944], [5.647, 1.364, 20.905], [2.427, 3.198, 15.265], [0.437, 6.609, 22.865], [5.647, 8.353, 20.898], [1.809, 3.107, 21.383], [1.81, -0.394, 21.385], [0.584, 7.332, 15.405], [5.969, 7.839, 12.918], [4.226, 8.578, 16.865], [6.698, 1.362, 17.151], [0.29, 5.287, 14.098], [0.343, 3.59, 15.283], [0.208, 3.999, 11.824], [9.403, 6.69, 16.133], [1.027, 4.38, 17.027], [0.178, -0.156, 14.93], [2.3, 1.526, 14.686]]}, "run_times": ["melt and quench of 2 cells with the learned potential PET-MAD, 64 runs (155 atoms): 1,915 to 4,981 s each on 4 vCPUs (AMD EPYC, Intel Xeon).", "r²SCAN relaxation, 128 runs (155 atoms): 108 to 999 s each on 16 vCPUs (AMD EPYC, Intel Xeon).", "HSE06 single point, 4 runs (155 atoms): 549 to 798 s each on 16 vCPUs (AMD EPYC, Intel Xeon)."]}